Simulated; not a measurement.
{"formula": "K4La3NpS8", "space_group": "R-3m", "property": "magnetic ground state among collinear orders", "method": {"name": "r²SCAN+rVV10", "program": "dft", "known_error": "On compounds of Ce, Yb and the actinides in our tests, it told rightly whether a magnet has a net moment or is an antiferromagnet in 29 of 41, and gave moments to 30 of 43 that have no magnetic order."}, "notes": ["The moments are spins alone, and a site's is that within a sphere whose radius is about 0.4 of its atom's shortest bond.", "The values with spin–orbit coupling rest on a further run, with no atom moved and the spins started along c. All the others leave it out. A small change in an actinide's spin doesn't show that the coupling matters little.", "A partly filled 5f shell has several states in r²SCAN, and a calculation can end in one that is up to 0.1 eV per atom above the lowest, with another gap and another ranking of the magnetic orders.", "The moments on neptunium are the spins alone, without the orbital moment, which opposes the spin and is usually as large or larger. The real moments on neptunium, and their order, may be quite different, or they may vanish.", "r²SCAN puts the filled 5f levels of neptunium too high and the empty ones too low, so the real gap may be much wider than r²SCAN's.", "With spin–orbit coupling a gap in r²SCAN+rVV10 is usually too narrow, so it needn't be nearer the real one than the gap without."], "caution": "Some of these results are doubtful; see the notes after them.", "structure": {"cell": {"a": 8.486, "c": 21.755}, "sites": [["K", "3a", 0, 0, 0], ["K", "9e", 0.5, 0, 0], ["La", "9d", 0.5, 0, 0.5], ["Np", "3b", 0, 0, 0.5], ["S", "6c", 0, 0, 0.2378], ["S", "18h", 0.1639, 0.8361, 0.57]], "relaxed_in": "r²SCAN+rVV10", "starting_structure": "a calculated one from the Alexandria database"}, "values": {"magnetic_order": "ferromagnetic", "kind_of_order_is_decided_in_this_method": false, "net_moment_μB_per_formula_unit": 4.0, "magnetisation_T": 0.1, "site_moments_μB": {"Np": 3.65}, "with_spin_orbit": {"sizes_of_spin_moments_μB": {"Np": 3.51}, "net_spin_moment_μB_per_formula_unit": 3.88}, "without_it_on_the_same_k_points": {"sizes_of_spin_moments_μB": {"Np": 3.65}, "net_spin_moment_μB_per_formula_unit": 4.0}, "list_of_orders": null}, "ground_state": {"method": "r²SCAN+rVV10", "program": "dft", "energy_above_hull_meV_per_atom": 0}, "notes_on_the_results": {"notes": ["The magnetic order is undecided, since the lowest states are too close to rank with confidence. One of them has opposed spins and no net moment, and the values are for another.", "This is the lowest state found from five collinear starts. With the full k-points, and relaxed only where that promised a gain, the best other state lies within 0.1 meV per Np of it. The gap depends on the order: in r²SCAN+rVV10 and on the same k-points, another state, with opposed spins and no net moment, has a gap that is 0.08 eV wider.", "The runs that ranked the magnetic orders may have filled the f orbitals differently, so the energies of the first, rougher runs aren't listed.", "A run with spin–orbit coupling can settle in several states, so it was started both afresh and from the saved density of a run without the coupling. The start from the density gives the values with the coupling, since it ended 77 meV per Np atom below the fresh start, which had a gap of 0.83 eV. These starts can't rule out a still lower state. Each run that read the density was on the DFT code, and its time includes a repeat of the run that saved it."]}}